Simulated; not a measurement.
{"formula": "ScTiS", "space_group": "P4/nmm", "property": "band gap", "method": {"name": "HSE06, without phonons or spin–orbit coupling", "program": "dft", "known_error": "In our tests HSE06 left no gap in two magnets that are measured to have one of about 1 eV or more."}, "notes": ["The calculation keeps the crystal's symmetry, so it could miss a gap that needs orbitals or charges to order, or atoms to pair.", "The remaining notes are on the crystal's structure and ground state.", "r²SCAN can give a metal moments that are too large, or that the real one lacks, and can choose the wrong order."], "values": {"band_gap_eV": 0.0, "sizes_of_the_largest_moments_within_atomic_spheres_μB": {"Ti": 0.79}}, "structure": {"origin_choice": 2, "cell": {"a": 3.61, "c": 8.364}, "sites": [["Sc", "2c", 0.25, 0.25, 0.1922], ["Ti", "2c", 0.25, 0.25, 0.5641], ["S", "2c", 0.25, 0.25, 0.8622]], "relaxed_in": "r²SCAN", "starting_structure": "a calculated one from the Alexandria database"}, "ground_state": {"method": "r²SCAN", "program": "dft", "energy_above_hull_meV_per_atom": 57, "band_gap_eV": 0.0, "magnetic_order": "antiferromagnetic"}, "notes_on_the_results": {"notes": ["The valence and conduction bands overlap, by at least 0.64 eV."]}, "run_times": {"this_property": ["HSE06 single point with band energies (12 atoms, 64 k-points, bands at 6 k-points, spin-polarised): 36 s on 16 vCPUs (AMD EPYC).", "PBEsol+U single point, 4 runs (12 atoms, 18 k-points, spin-polarised): 8 to 13 s each on 4 vCPUs (AMD EPYC), summing to 41 s.", "PBEsol+U search for the lowest filling of the orbitals (12 atoms, 18 k-points, spin-polarised, light settings): 22 s on 4 vCPUs (AMD EPYC).", "HSE06 single point (12 atoms, 64 k-points, spin-polarised): 30 s on 16 vCPUs (AMD EPYC).", "Together these used 22 vCPU-minutes."]}}